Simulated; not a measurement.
{"material": "amorphous Hf₅₅Ti₄₅ oxide", "family": "amorphous high-κ oxides", "design": {"base": "Ti", "second": "Hf", "second_percent": 55, "third": null, "third_percent": 0, "fourth": null, "fourth_percent": 0, "nitrogen": 0}, "nominal_atomic_percent": {"Hf": 18.33, "O": 66.67, "Ti": 15.0}, "method": "One cell of this glass, which learned potentials quenched from the melt and DFT then relaxed. One cell's values scatter about the glass's. Springs kept the hot anions from pairing. So fast a quench leaves more disorder than a real glass has, and the composition may really crystallise or unmix. VASP then calculated the cells in r²SCAN+rVV10 at one k-point, without spin. A learned potential proposes how the ions follow a strain or a field, and directions in which it slides are pinned. That can leave one cell's modulus a fifth too high. The moduli are Voigt's averages, an upper bound. Neighbours are counted within 1.32 times the cation's usual distance to its three nearest anions, and their means are over the cations. The mean bond length averages each kind of bond's median. The formation energy is from the elements' crystals and molecules, with no correction. The electrons' responses are plain r²SCAN's. The spectrum is of independent electrons on a finer mesh, with the empty bands raised by HSE06's shift. Tauc's line is fitted where α is 30,000 to 200,000 per cm, and no gap is given where it ends well below the cells' lowest transitions. The index is at 633 nm, from ε∞ in a finite field, with that spectrum's dispersion.", "check_against_measurements": {"summary": "Against measurements on dense films and bulk glasses of oxides and oxynitrides, this method's mean error, and its root-mean-square error in a change, were: density 1% low and 5% (45 cases); Young's modulus 18% low and 21% (29 cases); index 1% high and 3% (34 cases); dielectric constant κ 3% low and 37% (76 cases); Tauc gap 13% low and 23% (31 cases, and 1 with no value). Over amorphous materials of all sorts, they were 1% high and 2% for 50 bond lengths, and 1% high and 13% for 53 coordination numbers. No formation energy or thermal conductivity was compared.", "properties": {"density": {"bar": "met", "least_change_taken_as_resolved": "12%"}, "Young's modulus": {"bar": "missed, with an error in a change of 21% (23% among films), against a bar of 11% and 64% for predicting no change", "least_change_taken_as_resolved": "26%"}, "refractive index": {"bar": "missed, with an error in a change of 4.1% among films, against a bar of 3.5% and 19% for predicting no change", "least_change_taken_as_resolved": "7%"}, "dielectric constant κ": {"bar": "missed, with an error in a change of 37% (45% among films), against a bar of 15% and 90% for predicting no change", "least_change_taken_as_resolved": "57%"}, "Tauc gap": {"bar": "missed, with an error in a change of 23%, against a bar of 9% and 39% for predicting no change", "least_change_taken_as_resolved": "26%"}, "mean bond length": {"bar": "missed, with an error in a change of 2.7% among films, against a bar of 2% and 22% for predicting no change", "least_change_taken_as_resolved": "4%"}, "mean coordination number": {"bar": "missed, with an error in a change of 13% (15% among films), against a bar of 10% and 69% for predicting no change", "least_change_taken_as_resolved": "17%"}}}, "atoms_in_the_cell": {"Hf": 18, "O": 66, "Ti": 15}, "density_g_per_cm3": 7.379, "youngs_modulus_gpa": 138.321, "mean_coordination": 6.242, "mean_bond_length_angstrom": 2.045, "formation_energy_ev_per_atom": -3.556, "static_dielectric_constant": 25.116, "refractive_index": 2.275, "tauc_gap_ev": 4.317, "bulk_modulus_gpa": 124.284, "shear_modulus_gpa": 52.613, "electronic_dielectric_constant": 4.948, "hse06_gap_between_levels_at_gamma_ev": 4.362, "failures": [], "structure_from_the_learned_potential": {"cubic_cell_side_angstrom": 10.397, "positions_angstrom": {"Hf": [[2.978, 9.967, 2.848], [2.444, 6.045, 7.004], [8.009, 4.879, 2.691], [4.221, 6.025, 0.114], [9.011, 9.78, 9.844], [1.155, 7.837, 0.067], [10.363, 2.707, 7.872], [9.273, 7.53, 7.67], [2.444, 5.626, 2.837], [1.633, 9.847, 7.356], [5.326, 4.531, 4.757], [2.435, 1.191, 0.146], [5.908, 5.711, 7.772], [0.942, 7.864, 4.607], [9.514, 9.83, 2.668], [6.524, 0.946, 4.26], [9.267, 2.434, 0.581], [4.48, 9.085, 9.248]], "O": [[7.342, 3.054, 0.34], [3.556, 7.0, 1.793], [6.851, 1.123, 8.815], [10.247, 9.115, 0.988], [2.209, 8.018, 6.549], [5.158, 0.04, 0.078], [5.556, 4.742, 9.524], [3.08, 5.14, 8.906], [9.351, 3.294, 2.405], [8.649, 1.815, 6.852], [5.925, 6.621, 1.227], [5.531, 7.248, 9.267], [9.596, 0.983, 4.023], [1.559, 5.771, 0.636], [7.306, 8.835, 0.346], [8.286, 9.379, 7.991], [1.38, 4.244, 7.349], [2.884, 10.396, 8.862], [0.095, 6.655, 6.239], [7.183, 2.884, 4.672], [6.78, 5.135, 5.952], [8.35, 5.792, 1.009], [4.309, 2.404, 9.421], [6.999, 6.627, 3.502], [1.033, 9.544, 3.39], [9.239, 7.606, 9.794], [4.597, 0.316, 4.067], [0.389, 3.113, 4.974], [2.36, 9.65, 0.927], [5.629, 8.306, 4.706], [0.992, 6.917, 2.845], [9.965, 3.896, 9.619], [6.109, 1.511, 2.265], [0.675, 1.119, 6.819], [1.907, 5.671, 4.973], [9.259, 5.263, 4.22], [8.425, 0.584, 1.104], [7.759, 6.274, 8.457], [9.805, 1.268, 9.313], [4.269, 2.934, 4.086], [7.739, 10.168, 5.556], [9.314, 8.231, 3.883], [3.051, 7.693, 9.648], [3.069, 2.191, 6.774], [2.171, 1.275, 3.997], [10.362, 9.244, 6.098], [5.356, 9.357, 7.458], [3.53, 1.514, 1.747], [4.244, 4.489, 6.711], [3.252, 10.154, 6.122], [0.84, 6.46, 8.661], [3.909, 4.337, 1.391], [7.891, 7.495, 6.18], [6.116, 4.174, 2.831], [6.702, 3.551, 7.798], [4.391, 6.931, 6.819], [9.308, 4.265, 6.867], [3.078, 8.335, 4.18], [1.79, 2.754, 9.252], [5.746, 1.272, 6.154], [4.996, 9.082, 2.188], [1.671, 3.796, 2.736], [7.389, 9.743, 3.128], [0.499, 9.035, 8.835], [0.715, 1.58, 1.374], [4.292, 5.935, 3.901]], "Ti": [[7.747, 3.454, 6.324], [6.369, 10.163, 1.407], [4.717, 2.924, 2.244], [3.534, 1.396, 5.203], [9.535, 0.483, 5.769], [4.157, 8.503, 5.761], [7.491, 6.922, 10.282], [0.673, 2.487, 3.267], [1.179, 4.872, 9.509], [5.214, 7.315, 2.792], [7.562, 8.073, 4.582], [6.755, 0.173, 7.281], [0.073, 4.866, 5.425], [6.182, 2.805, 9.408], [3.334, 3.298, 8.101]]}}, "structure_relaxed_by_dft": {"cubic_cell_side_angstrom": 10.392, "positions_angstrom": {"Hf": [[3.038, 10.087, 2.809], [2.399, 6.331, 7.503], [7.93, 4.849, 2.741], [4.344, 5.934, 10.348], [9.026, 9.718, 9.808], [1.471, 8.031, 0.163], [10.237, 2.636, 7.913], [9.21, 7.493, 7.599], [2.319, 5.511, 2.449], [1.713, 10.054, 7.469], [4.19, 4.807, 5.363], [3.16, 1.015, 10.258], [6.206, 5.607, 7.612], [1.129, 7.967, 4.768], [9.628, 9.881, 2.621], [6.604, 0.86, 4.171], [9.185, 2.29, 0.667], [4.966, 8.968, 9.155]], "O": [[7.323, 2.887, 0.351], [3.09, 7.051, 1.379], [6.702, 1.067, 8.813], [10.186, 8.875, 0.996], [2.372, 8.184, 6.659], [5.016, 0.132, 0.09], [5.883, 4.8, 9.647], [2.607, 4.819, 9.701], [9.344, 3.4, 2.362], [8.574, 1.632, 6.873], [5.726, 6.809, 1.17], [5.75, 7.091, 8.998], [9.727, 0.919, 4.155], [0.858, 6.116, 0.946], [6.951, 8.894, 10.343], [8.424, 9.445, 7.849], [1.284, 4.231, 7.765], [3.291, 10.033, 8.742], [0.224, 6.636, 6.346], [7.61, 2.612, 4.332], [6.23, 4.672, 5.728], [8.223, 5.806, 1.023], [4.303, 2.578, 9.4], [6.945, 6.749, 3.393], [1.156, 9.318, 3.235], [8.997, 7.674, 9.634], [4.569, 0.605, 4.133], [0.746, 3.443, 4.708], [2.45, 9.704, 0.871], [5.701, 8.49, 4.607], [1.015, 6.252, 3.76], [9.996, 3.701, 9.761], [6.074, 1.389, 2.234], [0.67, 1.24, 6.675], [2.362, 5.487, 5.702], [8.962, 5.28, 4.401], [8.315, 0.404, 1.041], [8.016, 5.983, 8.417], [9.621, 1.241, 9.306], [3.996, 3.254, 4.018], [7.735, 10.004, 5.457], [9.416, 8.3, 4.054], [3.307, 7.486, 9.249], [3.455, 2.953, 6.47], [2.072, 1.273, 3.916], [0.142, 9.212, 6.232], [5.519, 9.383, 7.278], [3.503, 1.561, 1.754], [4.085, 4.973, 7.717], [3.247, 0.073, 6.166], [0.788, 6.659, 8.835], [3.961, 4.454, 1.409], [7.72, 7.269, 6.221], [6.183, 4.02, 2.652], [6.862, 3.577, 7.804], [4.61, 6.859, 6.39], [9.268, 3.978, 6.605], [3.189, 8.464, 4.244], [1.868, 1.917, 8.849], [6.147, 1.58, 6.092], [4.919, 9.126, 2.222], [1.565, 3.672, 2.114], [7.463, 9.648, 3.01], [0.642, 9.237, 9.002], [0.242, 1.208, 1.755], [4.097, 5.969, 3.631]], "Ti": [[7.56, 3.226, 6.016], [6.374, 10.155, 1.379], [4.716, 3.053, 2.321], [3.368, 1.592, 5.132], [9.529, 0.346, 5.816], [4.308, 8.59, 5.791], [7.442, 6.805, 10.173], [0.645, 2.535, 3.114], [0.801, 5.099, 9.837], [5.183, 7.349, 2.883], [7.639, 8.048, 4.577], [6.945, 0.309, 7.244], [0.038, 4.981, 5.327], [6.216, 2.899, 9.365], [2.975, 3.369, 8.21]]}}, "run_times": ["melt and quench on the learned potential PET-MAD-S 1.6, 6 runs (99 to 102 atoms): 3,570 to 4,562 s each on 4 vCPUs (Intel Xeon).", "r²SCAN+rVV10 relaxation in VASP, 6 runs (99 to 102 atoms): 317 to 2,725 s each on 16 vCPUs (AMD EPYC, Intel Xeon).", "r²SCAN response to a field in VASP, 4 runs (99 to 102 atoms): 987 to 2,103 s each on 16 vCPUs (AMD EPYC, Intel Xeon).", "r²SCAN+rVV10 force constants in VASP, 4 runs (99 to 102 atoms): 640 to 1,059 s each on 16 vCPUs (AMD EPYC, Intel Xeon).", "r²SCAN+rVV10 elastic constants in VASP, 6 runs (99 to 102 atoms): 1,147 to 4,251 s each on 16 vCPUs (AMD EPYC, Intel Xeon).", "HSE06 levels in VASP, 4 runs (99 to 102 atoms): 198 to 263 s each on 16 vCPUs (AMD EPYC, Intel Xeon).", "r²SCAN optical spectrum in VASP, 4 runs (99 to 102 atoms): 755 to 1,145 s each on 16 vCPUs (AMD EPYC, Intel Xeon)."]}